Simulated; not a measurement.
{"formula": "NpSeBr", "space_group": "Pmmn", "property": "magnetic ground state among collinear orders", "method": {"name": "r²SCAN+rVV10", "program": "dft", "known_error": "On compounds of Ce, Yb and the actinides in our tests, it told rightly whether a magnet has a net moment or is an antiferromagnet in 29 of 41, and gave moments to 30 of 43 that have no magnetic order."}, "notes": ["The moments are spins alone, and a site's is that within a sphere whose radius is about 0.4 of its atom's shortest bond.", "The values with spin–orbit coupling rest on a further run, with no atom moved and the spins started along c. All the others leave it out. A small change in an actinide's spin doesn't show that the coupling matters little.", "A partly filled 5f shell has several states in r²SCAN, and a calculation can end in one that is up to 0.1 eV per atom above the lowest, with another gap and another ranking of the magnetic orders.", "The moments on neptunium are the spins alone, without the orbital moment, which opposes the spin and is usually as large or larger. The real moments on neptunium, and their order, may be quite different, or they may vanish.", "r²SCAN puts the filled 5f levels of neptunium too high and the empty ones too low, so the real gap may be much wider than r²SCAN's.", "With spin–orbit coupling a gap in r²SCAN+rVV10 is usually too narrow, so it needn't be nearer the real one than the gap without."], "caution": "Some of these results are doubtful; see the notes after them.", "structure": {"origin_choice": 2, "cell": {"a": 4.361, "b": 5.731, "c": 7.815}, "sites": [["Np", "2a", 0.25, 0.25, 0.1619], ["Se", "2b", 0.25, 0.75, 0.0928], ["Br", "2b", 0.25, 0.75, 0.5912]], "relaxed_in": "r²SCAN+rVV10", "starting_structure": "a calculated one from the Alexandria database"}, "values": {"magnetic_order": "antiferromagnetic", "kind_of_order_is_decided_in_this_method": false, "net_moment_μB_per_formula_unit": 0.0, "site_moments_μB": {"Np": [3.73, -3.73], "Se": [0.03, -0.03]}, "with_spin_orbit": {"sizes_of_spin_moments_μB": {"Np": 3.6}}, "without_it_on_the_same_k_points": {"sizes_of_spin_moments_μB": {"Np": 3.73}}, "list_of_orders_from_another_structure_or_filling": [{"order": "the ground state's order (spins opposed in 2/3 of the Np–Np pairs at 4.38 Å, none at 5.72 Å and half at 6.39 Å)", "energy_meV_per_magnetic_atom": -218}, {"order": "spins opposed in 2/3 of the Np–Np pairs at 4.38 Å, none at 5.72 Å and none at 6.39 Å", "energy_meV_per_magnetic_atom": -216}, {"order": "spins opposed in 2/3 of the Np–Np pairs at 4.38 Å, none at 5.72 Å and all at 6.39 Å", "energy_meV_per_magnetic_atom": -216}, {"order": "spins opposed in 2/3 of the Np–Np pairs at 4.38 Å, all at 5.72 Å and half at 6.39 Å", "energy_meV_per_magnetic_atom": -216}, {"order": "parallel spins", "energy_meV_per_magnetic_atom": 0}]}, "ground_state": {"method": "r²SCAN+rVV10", "program": "dft", "energy_above_hull_meV_per_atom": 63}, "notes_on_the_results": {"notes": ["By their coarse meshes of k-points, the list's energies can be several meV off.", "The runs in the list of orders had another structure, spin state or filling of the orbitals than the ground state, so their energies don't measure the coupling of its spins.", "Spins are opposed in all of the Np–Np pairs at 4.36 Å and in half at 4.40 Å. The spins form alternating (102) layers, 2.9 Å apart. The pairs that Se bridges at over 140° are Np–Se–Np at 5.73 Å (159°), all parallel.", "This is the lowest state found from 12 collinear starts. The list's distances and energies, per Np, are from rougher runs with fewer k-points, on the structure relaxed from parallel spins. With the two compared states relaxed and with the full k-points, this state lies 220 meV per Np below parallel spins. The list leaves out further states, from +0.3 up.", "Its orders lie further apart than couplings of spins could put them, mostly by their fillings of the 5f orbitals, so the order is in doubt."]}}